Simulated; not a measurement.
{"formula": "K4YNp3S8", "space_group": "R-3m", "property": "Bader charges", "method": {"name": "r²SCAN+rVV10, with Bader's analysis of the density", "program": "our DFT code", "known_error": "In our tests on over 100 crystals, our DFT code's and VASP's mean charges of an element differed by 0.01 e in the median, and by about 0.3 e at most, in perchlorates, where our DFT code's match a calculation with all the electrons."}, "notes": ["A Bader charge is not an oxidation state: in a salt it's usually smaller, and in an alloy it also counts how the atoms share the space.", "Our own script averages the atoms' charges, and gives any maximum of the density on a bond between two like atoms of a non-metal or metalloid to those atoms.", "The values leave out spin–orbit coupling.", "The remaining notes are on the crystal's structure and ground state.", "A partly filled 5f shell has several states in r²SCAN, and a calculation can end in one that is up to 0.1 eV per atom above the lowest, with another gap and another ranking of the magnetic orders.", "The ground state's moments on neptunium are the spins alone, without the orbital moments that spin–orbit coupling brings. The real moments on neptunium, and their order, may be quite different, or they may vanish.", "r²SCAN puts the filled 5f levels of neptunium too high and the empty ones too low, so the real gap may be much wider than r²SCAN's.", "The ground state's two gaps alone don't show whether spin–orbit coupling has inverted the bands.", "With spin–orbit coupling a gap in r²SCAN+rVV10 is usually too narrow, unless the bands are inverted, so it needn't be nearer the real one than the gap without.", "r²SCAN+rVV10 can choose the wrong magnetic order, or give one to a crystal that really has none."], "caution": "The crystal's structure or ground state is in some doubt; see the notes after the results.", "structure": {"cell": {"a": 8.242, "c": 21.741}, "sites": [["K", "3a", 0, 0, 0], ["K", "9e", 0.5, 0, 0], ["Y", "3b", 0, 0, 0.5], ["Np", "9d", 0.5, 0, 0.5], ["S", "6c", 0, 0, 0.2358], ["S", "18h", 0.1637, 0.8363, 0.5688]], "relaxed_in": "r²SCAN+rVV10", "starting_structure": "a calculated one from the Alexandria database"}, "values": {"mean_charges_e": {"K": 0.8, "Y": 2.02, "Np": 1.88, "S": -1.36}, "mean_basin_volumes_Å3": {"K": 20.9, "Y": 14.8, "Np": 21.2, "S": 33.0}}, "ground_state": {"method": "r²SCAN+rVV10", "program": "our DFT code", "energy_above_hull_meV_per_atom": 0, "magnetic_order": "ferromagnetic", "kind_of_order_is_decided_in_this_method": false}, "notes_on_the_results": {"notes": ["The remaining notes are on the crystal's structure and ground state.", "The magnetic order is undecided, since the lowest states are too close to rank with confidence.", "The gap depends on the order: in r²SCAN+rVV10 and on the same k-points, another state, with opposed spins and no net moment, has a gap that is 0.15 eV wider."]}, "run_times": {"this_property": ["Our DFT code, r²SCAN+rVV10 single point with Bader charges (16 atoms, 98 k-points, spin-polarised): 1.7 min on 16 vCPUs (Intel Xeon)."]}}